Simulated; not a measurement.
{"step": "CH2N* → CH2* + N*", "face": "η₂-CuAl(001)", "about": "Part of a network of reactions for the thermal atomic layer deposition of CuAl on itself. The slab was cut from the crystal at rev-vdW-DF2's lattice (a = 12.064, b = 4.085, c = 6.914 Å), and is 11.3 Å thick, with its lowest 70% of atoms held and Al and Cu outermost. That cell is monoclinic, with β = 124.9°. In rev-vdW-DF2 it had the lowest surface energy of 43 endings of 6 low-index faces that aren't polar, each in its smallest cell, at chemical potentials midway between those of the film's equilibria with its two neighbouring solids. In rev-vdW-DF2's tests of this slab with Cl, CO and an adatom, a finer k-mesh than the energies' moved an energy of adsorption by up to 0.02 eV (1.6%), a wider cell (where the site was the same) by 0.01 eV (1.1%), and more held layers by 0.05 eV (3.6%), where the percentages are of those energies' mean size. The film is taken to be this form of the crystal, though it may grow in another, or be amorphous.", "method": "Plane-wave PAW DFT in our DFT code. rev-vdW-DF2 made the structures and vibrations, from starts that learned potentials proposed, and r²SCAN+rVV10, optB88-vdW and RPBE are single points on those structures. optB88-vdW is close kin to rev-vdW-DF2, so their agreement shows little, and RPBE has no dispersion, so it binds large fragments too weakly. A star marks what is adsorbed. Each fragment is alone in its cell on a clean face, where a film that grows is crowded and rough. Energies are electronic, with no zero-point energy unless they say so. The slab is Al60Cu55, with its lowest 80 atoms held, in a cell of 1.23 nm² by 27.5 Å, with a dipole correction. Its k-mesh is 2×2 shifted for structures and 3×3 shifted for energies, which are extrapolated from a Gaussian smearing of 0.2 eV. Each energy had a search for lower electronic states. rev-vdW-DF2's also tested for a magnet, and the other methods have spin only where it found one. Wavenumbers are with the slab held still, so by the reduced mass the stretch of a bond to one of its atoms is too low, by up to about half where that atom is much the lighter. Reactants and products are each at their lowest found, and apart, from runs that aren't among those timed here. Atoms count as bonded within 1.22 times the sum of their covalent radii plus 0.1 Å, and hollows of different stacking aren't told apart.", "search": "The learned potential PET-MAD began 18 scans and 40 guesses with the bonds half made, and refined the lowest, which it also tried at 24 other places. Another learned potential climbed from 32 copies of the lowest tops. DFT tried 3 of the lowest paths, and a lower one may exist. Moves between sites and conformers are taken to be faster than the step. One calculator jumped between all these structures, which is the likely cause of any warning on its trajectory's energy.", "known_errors": ["Against 15 barriers of small molecules on Ru, Rh, Ir and NiAl, derived from measurements (three are those of functionals that match molecular beams, one of them RPBE), the mean absolute error was 0.41 eV (46% of the mean size) in rev-vdW-DF2, 0.50 (55%) in r²SCAN+rVV10, 0.35 (39%) in optB88-vdW and 0.16 (18%) in RPBE. On average rev-vdW-DF2 put the 7 from the gas 0.56 eV (77%) too low, the 5 splittings on the surface 0.29 eV (31%) too low and the 3 recombinations 0.28 eV (22%) too high. In rev-vdW-DF2, 29 differences between them of over 0.2 eV (0.87 on average) were 58% off, and 86% had the right sign. So rev-vdW-DF2 missed our pass mark (0.2 eV and 25%, with differences under 50% off and 85% right in sign). RPBE met it. Trends between faces are barely tested. No measured case had a halogen, a precursor or a large ligand, or was on Mo or a silicide.", "A random 162 steps were searched again on PET-MAD alone, about three times as hard and from another seed. In rev-vdW-DF2 its top was over 0.1 eV lower (about 14% of a typical barrier) in 24, and that much higher in 11. Only 10 of the lower ones were converged saddles that lead to the products, and those were at most 0.5 eV lower.", "As a test of the program alone, VASP made r²SCAN+rVV10 single points on the same structures for 1099 steps of smaller fragments without spin. Its barriers differed from our DFT code's by a mean 0.004 eV (0.6% of their mean size), and by at most 0.03."], "outcome": "The top is a saddle that was converged on DFT's forces, with a negative curvature along its mode. DFT relaxations from its two sides gave the structures before and after it. Those could stop at 0.05 eV/Å, so either may be a shelf and no true minimum.", "top_above_the_reactants_eV": {"rev-vdW-DF2": 1.91, "r²SCAN+rVV10": 1.73, "optB88-vdW": 1.84, "RPBE": 2.03, "range": "0.30 eV, 16% of their mean size (0.18 eV without RPBE)"}, "reaction_energy_eV": {"rev-vdW-DF2": 0.07, "r²SCAN+rVV10": 0.0, "optB88-vdW": -0.04, "RPBE": 0.25, "range": "0.29 eV, of values near zero (0.11 eV without RPBE)", "signs": "differ"}, "rates": {"about": "By transition-state theory, at kT/h over the highest in free energy of the top and the two sides, with no tunnelling, diffusion or count of equivalent paths. Where two fragments meet, a constant is per site, and is to be multiplied by both coverages. The adsorbate's atoms vibrate harmonically on a rigid slab, with imaginary modes and those under 50 cm⁻¹ raised to that, which understates the entropy of what is loosely bound.", "°C": [200, 300, 400], "forward": {"rev-vdW-DF2_zero_point_change_to_the_top_eV": -0.13, "rev-vdW-DF2_prefactor_over_the_top_at_300_°C_per_s": "8.2e+12", "log10_rate_constant_per_s": {"rev-vdW-DF2": [-6.2, -2.8, -0.4], "r²SCAN+rVV10": [-4.3, -1.2, 1.0], "optB88-vdW": [-5.4, -2.1, 0.2], "RPBE": [-7.4, -3.8, -1.2], "range": [3.1, 2.6, 2.2], "range_without_RPBE": [1.9, 1.6, 1.4]}}, "backward": {"rev-vdW-DF2_zero_point_change_to_the_top_eV": -0.05, "rev-vdW-DF2_prefactor_over_the_top_at_300_°C_per_s": "2.4e+13", "log10_rate_constant_per_s": {"rev-vdW-DF2": [-5.8, -2.4, 0.0], "r²SCAN+rVV10": [-4.6, -1.4, 0.8], "optB88-vdW": [-6.2, -2.7, -0.2], "RPBE": [-5.0, -1.8, 0.5], "range": [1.6, 1.3, 1.0], "range_without_RPBE": [1.6, 1.3, 1.0]}}}, "in_rev-vdW-DF2": {"apart": {"CH2N*": "N to 2 Al", "CH2*": "C to 2 Al", "N*": "N to 2 Al and 2 Cu"}, "along_the_path": {"before": {"eV_against_the_top_on_the_structures_mesh": -1.18, "parting_C1–N4_Å": 1.5, "bonded": "C to 1 Al; N to 2 Al and 2 Cu"}, "top": {"eV_against_the_top_on_the_structures_mesh": 0.0, "parting_C1–N4_Å": 2.47, "bonded": "C to 1 Al; N to 2 Al and 2 Cu"}, "after": {"eV_against_the_top_on_the_structures_mesh": -2.2, "parting_C1–N4_Å": 3.48, "bonded": "C to 2 Al; N to 2 Al and 2 Cu"}}, "at_the_top": {"bonds_to_the_slab_Å": {"C1–Al(s)": [1.93], "N4–Al(s)": [1.83, 1.86], "N4–Cu(s)": [2.09, 2.09]}, "own_bonds_Å": {"C1–H2": 1.1, "C1–H3": 1.1}, "bader_charge_e": -2.41, "bader_charges_e": {"C1": -0.67, "H2": 0.02, "H3": 0.02, "N4": -1.79}, "work_function_eV": {"clean": 4.09, "with_it": 4.21}, "d_band_centre_of_the_bonded_atoms_when_clean_eV": -3.45, "moment_of_the_cell_μB": 0.49, "largest_move_of_a_slab_atom_Å": 0.56, "wavenumbers_cm-1": "203i 78 285 307 319 535 549 667 729 1325 2988 3076", "structure_Å": "C1 0.00 0.00 2.31; H2 0.72 -0.59 2.90; H3 -0.83 0.37 2.93; N4 -1.00 -1.63 0.74; Al(s) -0.07 -0.06 0.38; Al(s) -1.85 -3.08 0.04; Cu(s) 0.67 -2.59 -0.07; Cu(s) -2.64 -0.64 -0.07"}}, "notes": ["The top's structure and vibrations were found without spin. Its single point has spin, which lowers it by 0.04 eV in rev-vdW-DF2."], "doubts": ["Some of these results are doubtful; see the notes after them."], "notes_on_the_results": {"doubts": ["The top has a force of 0.38 eV/Å in the run that gave its energy.", "The minimum just after the top lies 0.32 eV below the products apart, so the way back from there is that much higher."]}, "run_times": ["a search for a fragment's poses with the learned potential PET-MAD (119 atoms): 267 s on 16 vCPUs (AMD EPYC).", "a search for a step's saddles with the learned potential PET-MAD (119 atoms): 2,087 s on 16 vCPUs (AMD EPYC).", "rev-vdW-DF2 search for a saddle and its ends in our DFT code, with the learned potential PET-MAD choosing the steps, 2 runs (119 atoms): 1,296 to 2,252 s each on 16 vCPUs (Intel Xeon).", "rev-vdW-DF2 relaxation of a slab in our DFT code (115 atoms): 109 s on 16 vCPUs (Intel Xeon).", "rev-vdW-DF2 single point on a slab in our DFT code, with a search for lower electronic states, 3 runs (115 to 119 atoms): 61 to 1,017 s each on 16 vCPUs (Intel Xeon).", "r²SCAN+rVV10 single point on a slab in our DFT code, with a search for lower electronic states (115 atoms): 171 s on 16 vCPUs (AMD EPYC).", "optB88-vdW single point on a slab in our DFT code, with a search for lower electronic states (115 atoms): 266 s on 16 vCPUs (Intel Xeon).", "RPBE single point on a slab in our DFT code, with a search for lower electronic states (115 atoms): 43 s on 16 vCPUs (AMD EPYC).", "searches for saddles and their ends with a learned potential, and not DFT (119 atoms): 22 s on one shared H100.", "r²SCAN+rVV10 single point on a slab in our DFT code, with a search for lower electronic states (119 atoms): 763 s on 32 vCPUs (Intel Xeon).", "optB88-vdW single point on a slab in our DFT code, with a search for lower electronic states (119 atoms): 320 s on 32 vCPUs (Intel Xeon).", "RPBE single point on a slab in our DFT code, with a search for lower electronic states (119 atoms): 187 s on 32 vCPUs (AMD EPYC).", "rev-vdW-DF2 force constants of an adsorbate by finite differences in our DFT code (119 atoms): 452 s on 16 vCPUs (AMD EPYC)."]}